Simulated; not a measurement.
{"formula": "Y2Fe2Co15", "space_group": "R-3m", "property": "Bader charges", "method": {"name": "r²SCAN, with Bader's analysis of the density", "program": "our DFT code", "known_error": "In our tests on over 100 crystals, our DFT code's and VASP's mean charges of an element differed by 0.01 e in the median, and by about 0.3 e at most, in perchlorates, where our DFT code's match a calculation with all the electrons."}, "notes": ["Sites are numbered by element in the order of the structure's list, and are given only where an element's atoms differ by 0.05 e or more.", "A Bader charge is not an oxidation state: in a salt it's usually smaller, and in an alloy it also counts how the atoms share the space.", "Our own script averages the atoms' charges, and gives any maximum of the density on a bond between two like atoms of a non-metal or metalloid to those atoms.", "Electrons between the atoms, as in an electride, count as an atom's unless the density has a maximum there.", "The remaining notes are on the crystal's structure and ground state.", "r²SCAN puts the magnetic metals Cr, Fe and Co too low in energy beside many of their compounds, so one that has been made can seem unstable, most of all where that element is among its competing phases.", "r²SCAN can give a metal moments that are too large, or that the real one lacks, and can choose the wrong order."], "values": {"mean_charges_e": {"Y": 1.7, "Fe": 0.27, "Co": -0.26}, "charges_of_unlike_sites_e": {"Co1": -0.28, "Co2": -0.21, "Co3": -0.3}, "mean_basin_volumes_Å3": {"Y": 14.1, "Fe": 11.4, "Co": 12.7}}, "structure": {"cell": {"a": 8.309, "c": 12.107}, "sites": [["Y", "6c", 0, 0, 0.3468], ["Fe", "6c", 0, 0, 0.098], ["Co", "9d", 0.5, 0, 0.5], ["Co", "18f", 0.2869, 0, 0], ["Co", "18h", 0.1662, 0.8338, 0.1799]], "relaxed_in": "r²SCAN", "starting_structure": "a calculated one from the Open Quantum Materials Database"}, "ground_state": {"method": "r²SCAN", "program": "our DFT code", "energy_above_hull_meV_per_atom": 18, "magnetic_order": "ferromagnetic"}, "run_times": {"this_property": ["Our DFT code, r²SCAN single point with Bader charges (19 atoms, 400 k-points, spin-polarised): 2.4 min on 16 vCPUs (Intel Xeon)."]}}